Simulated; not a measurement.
{"formula": "HoVO4", "space_group": "I4_1/a", "property": "phonon spectrum", "method": {"name": "harmonic phonons by finite displacements in r²SCAN", "program": "Our DFT code for the forces and phonopy 4.13 for the interpolation, with our own scripts for the force constants and sums", "known_error": "In our tests of r²SCAN on insulators without moments, the highest optical frequency at Γ, without any longitudinal shift, was typically 1.3% from the measured one (91 crystals) and the entropy at 298 K 1.2% (62), with nine in ten within about 6 and 4%, but one soft polar mode was 30% too low."}, "notes": ["The force constants are from frozen waves at 4 distinct wavevectors, on a superlattice that is at least 10 Å across.", "The LO–TO splitting is from Born charges and ε∞ found by perturbation theory in our DFT code with r²SCAN.", "The optical frequencies at Γ are without the shift of the longitudinal modes.", "The sums over the modes are given whether or not the crystal survives to each temperature, and leave out anharmonicity and thermal expansion.", "The sums also lack the part of the 4f electrons that are held in the core.", "An instability between the calculated wavevectors could be missed, as could a weak one to a uniform strain.", "The Debye temperature is that of a Debye spectrum with the same mean frequency, and can lie far from the usual one, which rests on the sound waves.", "The dispersion's lines are in the reciprocal axes of the conventional cell, and run from Γ up to the wave that doubles the primitive cell. A point with * is interpolated, which is least sure for the lowest branches, and can make a real mode imaginary. At ζ = 0 the longitudinal modes have their shift for that direction.", "Wavevectors q are in the reciprocal axes of the conventional cell.", "Our tests of these vibrations against measurement had no crystal with a partly filled 4f shell in the core.", "The remaining notes are on the crystal's structure and ground state.", "A real form can lie above another if it is made at high pressure or temperature. DFT can also misrank two forms, as r²SCAN puts rutile above anatase, and hcp Co above bcc.", "Ho is calculated as trivalent, with its 4f electrons held in the core, so their moment and levels are left out. Its PAW file is pslibrary's, regenerated with an added f projector that was set by agreement with VASP.", "The gap in r²SCAN is usually too narrow, but the 4f levels that are left out, above all Pr's and Tb's, can really lie inside a wide gap, and make the real one narrower still."], "values": {"has_imaginary_modes": false, "highest_frequency_cm-1": 921, "optical_frequencies_at_gamma_cm-1": [117, 117, 140, 165, 165, 179, 187, 207, 207, 224, 224, 253, 272, 320, 329, 329, 353, 366, 366, 378, 430, 444, 444, 486, 508, 738, 749, 749, 763, 763, 820, 832, 849], "highest_longitudinal_frequency_at_gamma_cm-1": 920, "frequencies_at_zone_boundary_cm-1": {"q = (0, 0, 1)": [77, 77, 92, 92, 140, 140, 165, 165, 174, 174, 180, 180, 233, 233, 270, 270, 293, 293, 369, 369, 396, 396, 412, 412, 446, 446, 481, 481, 737, 737, 777, 777, 835, 835, 860, 860], "q = (1/2, 0, 1/2)": [87, 99, 108, 119, 129, 157, 158, 166, 183, 189, 208, 221, 239, 247, 260, 279, 285, 325, 326, 351, 386, 396, 399, 407, 441, 460, 465, 481, 729, 735, 764, 772, 812, 840, 847, 914], "q = (1/2, 1/2, 0)": [94, 94, 105, 105, 130, 130, 173, 173, 212, 212, 221, 221, 231, 231, 259, 259, 308, 308, 336, 336, 381, 381, 426, 426, 430, 430, 475, 475, 747, 747, 772, 772, 836, 836, 854, 854]}, "dispersion_cm-1": {"(ζ, 0, 0)": {"ζ = 0": [0, 0, 0, 117, 117, 140, 165, 179, 187, 200, 207, 207, 224, 253, 265, 272, 320, 329, 329, 353, 366, 378, 394, 430, 444, 444, 486, 508, 738, 749, 763, 763, 820, 832, 849, 920], "ζ = 1/2*": [87, 88, 120, 120, 124, 153, 163, 173, 178, 184, 217, 230, 230, 236, 261, 281, 285, 311, 342, 355, 375, 401, 403, 415, 438, 454, 467, 480, 728, 736, 763, 778, 808, 839, 849, 914], "ζ = 1": [77, 77, 92, 92, 140, 140, 165, 165, 174, 174, 180, 180, 233, 233, 270, 270, 293, 293, 369, 369, 396, 396, 412, 412, 446, 446, 481, 481, 737, 737, 777, 777, 835, 835, 860, 860]}, "(ζ, ζ, 0)": {"ζ = 0": [0, 0, 0, 117, 117, 140, 165, 179, 187, 200, 207, 207, 224, 253, 265, 272, 320, 329, 329, 353, 366, 378, 394, 430, 444, 444, 486, 508, 738, 749, 763, 763, 820, 832, 849, 920], "ζ = 1/4*": [64, 73, 114, 119, 123, 134, 173, 175, 188, 198, 209, 222, 243, 260, 261, 271, 284, 320, 338, 338, 363, 385, 411, 423, 432, 452, 460, 496, 751, 756, 759, 778, 791, 843, 847, 906], "ζ = 1/2": [94, 94, 105, 105, 130, 130, 173, 173, 212, 212, 221, 221, 231, 231, 259, 259, 308, 308, 336, 336, 381, 381, 426, 426, 430, 430, 475, 475, 747, 747, 772, 772, 836, 836, 854, 854]}, "(0, 0, ζ)": {"ζ = 0": [0, 0, 0, 117, 117, 140, 165, 165, 187, 203, 207, 207, 224, 224, 253, 320, 320, 329, 329, 353, 366, 366, 378, 430, 444, 444, 500, 508, 749, 749, 763, 763, 820, 832, 849, 880], "ζ = 1/2*": [47, 47, 84, 109, 109, 145, 166, 166, 184, 185, 188, 188, 233, 233, 256, 301, 307, 307, 338, 376, 384, 385, 385, 423, 445, 445, 492, 496, 742, 742, 771, 771, 824, 841, 846, 874], "ζ = 1": [77, 77, 92, 92, 140, 140, 165, 165, 174, 174, 180, 180, 233, 233, 270, 270, 293, 293, 369, 369, 396, 396, 412, 412, 446, 446, 481, 481, 737, 737, 777, 777, 835, 835, 860, 860]}}, "density_of_states": {"bin_width_cm-1": 50, "percent_of_modes": [0, 5, 10, 12, 10, 8, 7, 7, 10, 7, 0, 0, 0, 0, 5, 7, 7, 3, 1]}, "mean_frequency_cm-1": 388, "mean_frequency_by_element_cm-1": {"Ho": 129, "V": 407, "O": 447}, "debye_temperature_of_the_mean_frequency_K": 743, "widest_gap_cm-1": 217, "branch_groups": [{"branches": 28, "range_cm-1": [0, 508], "kinetic_energy_percent": {"O": 64, "Ho": 21, "V": 15}}, {"branches": 8, "range_cm-1": [725, 921], "kinetic_energy_percent": {"O": 76, "V": 24}}], "zero_point_energy_meV_per_atom": 72.1, "vibrational_free_energy_meV_per_atom": {"50 K": 72, "100 K": 70, "200 K": 62, "298 K": 46, "600 K": -38, "1000 K": -204}, "vibrational_entropy_J_per_K_mol_atoms": {"50 K": 1.1, "100 K": 4.6, "200 K": 12.3, "298 K": 19.0, "600 K": 33.5, "1000 K": 45.5}, "isochoric_heat_capacity_J_per_K_mol_atoms": {"50 K": 2.7, "100 K": 7.8, "200 K": 14.7, "298 K": 18.4, "600 K": 22.7, "1000 K": 24.1}, "isochoric_specific_heat_at_298_K_J_per_g_K": 0.394, "mean_on_site_force_constant_N_per_m": {"Ho": 200, "V": 722, "O": 238}, "rms_displacement_along_one_axis_at_298_K_Å": {"Ho": 0.065, "V": 0.062, "O": 0.081}, "rms_displacement_along_one_axis_at_0_K_Å": {"Ho": 0.03, "V": 0.036, "O": 0.056}, "rms_displacement_by_axis_at_298_K_Å": {"Ho": {"c": 0.062, "perpendicular to c": 0.066}, "V": {"c": 0.069, "perpendicular to c": 0.058}, "O": {"c": 0.081, "perpendicular to c": 0.081}}}, "measured": ["Measured on HoVO4 (I41/amd): highest zone-centre phonon 891 cm⁻¹ (Raman)."], "structure": {"origin_choice": 2, "cell": {"a": 5.004, "c": 11.116}, "sites": [["Ho", "4a", 0, 0.25, 0.125], ["V", "4b", 0, 0.25, 0.625], ["O", "16f", 0.1465, 0.0045, 0.2942]], "relaxed_in": "r²SCAN", "starting_structure": "a calculated one from the Materials Project"}, "ground_state": {"method": "r²SCAN", "program": "our DFT code", "energy_above_hull_meV_per_atom": 22, "magnetic_order_without_4f_moments": "none"}, "notes_on_the_results": {"notes": ["The zone's boundary is listed only where a wave doubles the cell. The softest mode there has 74% of its kinetic energy on Ho, 13% on V and 13% on O, and moves the atoms mostly perpendicular to c. Ho moves furthest.", "The remaining notes are on the crystal's structure and ground state.", "The crystal lies 22 meV per atom above another structure of this formula, a measured one (COD 1526061) in space group I4_1/amd."]}, "run_times": {"this_property": ["Our DFT code, r²SCAN single point, 11 runs (12 atoms, 128 k-points): 10 to 26 s each on 4 vCPUs (Intel Xeon), summing to 4.4 min.", "Our DFT code, r²SCAN single point, 32 runs (24 atoms, 64 k-points): 11 to 30 s each on 16 vCPUs (Intel Xeon), summing to 9.9 min.", "Our DFT code, r²SCAN DFPT permittivity and Born charges with their ground state (12 atoms, 75 k-points): 3.5 min on 4 vCPUs (Intel Xeon Platinum 8488C).", "phonopy, phonon spectrum and thermal properties from given force constants (12 atoms): 16 s on 4 vCPUs (Intel Xeon).", "phonopy, phonon density of states from given force constants (12 atoms): 8 s on 4 vCPUs (Intel Xeon).", "phonopy, phonon dispersion from given force constants (12 atoms): 1 s on 4 vCPUs (Intel Xeon).", "Together these used 3.2 vCPU-hours."]}}